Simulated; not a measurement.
{"material": "amorphous ZrO₂", "defect": "interstitial Li", "method": "These results are calculated by density functional theory, in the hybrid HSE06 unless a key names another functional. The film is modelled by 6 periodic cells, with no surface, which were chosen from 12 for a low energy and a wide gap. First the learned potential PET-MAD-S 1.6 quenched them from the melt at about 70 K/ps, with springs to keep hot anions from pairing. r²SCAN then aged each by keeping whichever of over 100 local disturbances lowered it, and r²SCAN+rVV10 relaxed it to zero stress. Plain r²SCAN then relaxed its atoms once more. Each site is a random hollow of a cell. The film only relaxes about the defect, and isn't melted or annealed with it, so an impurity that was there during growth may be bonded otherwise. The search can move the defect by a bond or more, and to another place at each charge. Our plane-wave PAW DFT code relaxed each charge at fixed volume and spin, first in r²SCAN (500 eV) from distorted starts and from the neighbouring charges' structures, and then in HSE06 (450 eV) from the best of those, at Γ. Spin–orbit coupling and zero-point motion are left out. Charged cells have Kumagai and Oba's correction, and vertical levels that of Gake et al., both in our own code, with the film's dielectric constants from perturbation theory in r²SCAN, at Γ in one to three of its cells.", "known_error": "In our tests, mostly on vacancies, H and main-group guests in oxides and nitrides, a site's thermodynamic level in HSE06 moved by 0.05 eV in VASP at the same structures (root mean square), by 0.2 in a cell four times as large, and by 0.2 with 60% more starts, which moved a mean of six sites by 0.1. Most hardly moved, and a few by 1 eV or more. Those starts moved HSE06's vertical levels by 0.4 eV, and formation energies in both HSE06 and r²SCAN by 0.2, apart from two sites in Si₃N₄. Where we compared them, HSE06's gaps of such cells lay from about 1.5 eV under measured ones (SiO₂ and AlN) to about 1 over (Nb₂O₅), so whether a level near an edge is in a real film's gap isn't settled.", "check_against_measurements": "In HSE06, eleven vertical levels in amorphous oxides were 0.9 eV from measured absorption, photoemission and detrapping energies (root mean square), which misses our bar of 0.6, though an absorption also has the attraction that these leave out. The error in a change was 1.2 eV, against 2.1 for predicting none. HSE06's thermodynamic levels in two silicate glasses failed against redox potentials in melts: under 80% of pairs were in order, and changes were worse than predicting none. A melt compensates each charge and these cells don't, and the errors follow the defect's charge, by about 1 eV for each unit.", "definitions": "A level is the Fermi level at which two relaxed charges are equal in energy, whatever barrier lies between them. A vertical level keeps the atoms of its first charge, and has no attraction between electron and hole. Each method's edges are its own highest filled and lowest empty levels of the same cell with nothing added. They can be tail states, and they and the film's own traps can lie on the miscoordinated atoms that a fast quench leaves. U is the level at which a charge gains an electron less that at which it loses one. It is given only at sites where every carrier is on or beside the defect, and the spin on the Li changes in both steps with no bond between anions made or broken, so its mean needn't be the difference of the mean levels. A carrier counts as spread if under about half of it lies in a sphere of 15 atoms' volume. So small a cell can't hold a shallow, hydrogen-like state. A state with no unpaired electron is spin-restricted. Each method has its own state of each charge, which is the lowest that it found, except that one with a spread carrier has to be 0.7 eV lower to count, and one with a carrier trapped elsewhere 0.5 eV. Charges that weren't tried can be lower, as the film itself can trap further carriers. A bond is any contact within 0.45 Å of the covalent radii's sum that no third atom bridges at over 80°. Formation energies have the Fermi level at the method's own valence edge, and exchange atoms with bcc Li. They leave out what the glass itself gained, where undoing the defect shows a gain. If the Li held all the change, its formal valence would be the charge. An atom's spin or share is that in its Voronoi cell.", "charges_tried": ["+1", "0"], "site": "3 of 6", "place_angstrom": [3.1, 3.17, 9.52], "the_host_cells_atoms_by_number_of_bonds_in_r2scan": {"O": {"2": 2, "3": 44, "4": 26}, "Zr": {"5": 1, "6": 14, "7": 17, "8": 4}}, "structure_before_relaxing_made_from_the_r2scan_host": {"lattice_angstrom": [[10.934, -0.122, 0.162], [-0.114, 11.28, 0.072], [0.161, 0.07, 10.862]], "positions_angstrom": {"O1": [3.13, 9.31, 3.2], "O2": [2.6, 5.38, 9.8], "O3": [5.47, 4.79, 5.38], "O4": [10.8, 6.61, 10.31], "O5": [4.55, 7.03, 3.26], "O6": [2.62, 10.76, 8.12], "O7": [4.6, 0.75, 9.43], "O8": [3.43, 4.46, 2.07], "O9": [6.38, 7.21, 7.99], "O10": [10.29, 1.44, 11.53], "O11": [7.09, 6.42, 3.68], "O12": [6.81, 1.28, 4.74], "O13": [9.45, -0.11, 6.65], "O14": [0.7, 9.49, 3.93], "O15": [7.52, 9.7, 7.96], "O16": [8.4, 7.69, 9.93], "O17": [2.09, 2.19, 8.44], "O18": [2.09, 0.56, 2.9], "O19": [9.95, 2.79, 7.47], "O20": [8.09, 10.7, 4.19], "O21": [4.83, 9.09, 8.9], "O22": [7.8, 10.85, 10.19], "O23": [1.36, 7.56, 6.01], "O24": [4.35, 2.72, 0.36], "O25": [3.5, 4.63, 7.32], "O26": [9.49, 7.07, 3.08], "O27": [10.01, 9.75, 10.71], "O28": [7.24, 2.45, 10.12], "O29": [2.85, 8.97, 0.73], "O30": [9.56, 6.37, 6.43], "O31": [8.59, 5.69, 1.14], "O32": [11.3, 3.45, 9.98], "O33": [6.01, 9.33, 2.89], "O34": [0.92, 5.54, 1.14], "O35": [10.4, 11.09, 2.65], "O36": [4.42, 11.37, 4.52], "O37": [10.81, 5.21, 4.39], "O38": [1.76, 3.09, 3.58], "O39": [4.76, 0.81, 1.92], "O40": [8.69, 3.93, 5.16], "O41": [4.44, 7.04, 6.27], "O42": [0.84, 10.7, 6.16], "O43": [-0.87, 3.77, 2.12], "O44": [10.79, 1.36, 4.8], "O45": [3.03, 5.32, 4.55], "O46": [4.48, 3.01, 3.83], "O47": [6.97, 3.86, 3.37], "O48": [7.43, 1.69, 7.17], "O49": [7.08, 4.29, 7.31], "O50": [3.61, 6.7, 0.73], "O51": [1.58, 7.08, 3.39], "O52": [0.49, 8.33, 1.2], "O53": [8.52, -2.15, 1.88], "O54": [2.6, 1.38, 5.91], "O55": [9.32, 8.7, 5.12], "O56": [7.27, 0.68, 1.59], "O57": [3.28, 9.25, 5.98], "O58": [-0.09, 0.63, 8.6], "O59": [2.0, -0.06, 10.96], "O60": [5.85, 5.12, 1.22], "O61": [8.75, 4.98, 9.45], "O62": [4.89, 2.57, 6.55], "O63": [2.16, 8.43, 9.18], "O64": [5.61, 5.13, 9.49], "O65": [1.75, 2.48, 11.95], "O66": [5.15, 10.12, 0.27], "O67": [11.18, 5.35, 8.0], "O68": [6.61, 9.12, 5.47], "O69": [5.36, 10.92, 7.0], "O70": [6.27, 7.72, 11.27], "O71": [10.48, 8.63, 8.12], "O72": [1.26, 3.57, 6.27], "Zr73": [6.75, 3.14, 5.47], "Zr74": [9.7, 6.71, 8.46], "Zr75": [10.09, 10.6, 4.74], "Zr76": [8.11, 3.04, 8.47], "Zr77": [9.52, 7.8, 0.93], "Zr78": [0.22, 1.96, 2.57], "Zr79": [1.01, 1.56, 10.16], "Zr80": [1.61, 5.07, 3.0], "Zr81": [6.15, 0.06, 3.25], "Zr82": [8.96, -0.27, 1.03], "Zr83": [0.53, 1.47, 6.7], "Zr84": [10.26, 4.59, 0.39], "Zr85": [1.49, 9.95, 1.99], "Zr86": [1.77, 4.26, 8.33], "Zr87": [3.31, 3.48, 5.48], "Zr88": [4.24, 4.82, 10.97], "Zr89": [5.41, 5.53, 7.36], "Zr90": [6.99, 5.89, -0.26], "Zr91": [7.69, 8.39, 3.82], "Zr92": [8.64, 5.02, 3.35], "Zr93": [4.13, 0.97, 7.46], "Zr94": [3.44, 10.21, 9.93], "Zr95": [5.26, 5.06, 3.3], "Zr96": [5.36, 8.72, 6.94], "Zr97": [4.59, 8.38, 1.72], "Zr98": [3.38, 2.28, 2.22], "Zr99": [1.96, 7.23, 10.82], "Zr100": [10.34, 4.45, 6.24], "Zr101": [7.32, 11.15, 6.26], "Zr102": [2.62, 10.86, 4.73], "Zr103": [10.79, 7.36, 4.73], "Zr104": [9.37, 10.25, 8.75], "Zr105": [3.12, 7.51, 4.69], "Zr106": [1.57, 9.12, 7.35], "Zr107": [6.62, 9.15, 9.83], "Zr108": [5.93, 1.19, 10.98], "Li109": [3.1, 3.17, 9.52]}}, "gap_in_hse06_ev": 5.15, "gap_in_r2scan_ev": 3.99, "levels": [{"charges": "+1/0", "above_valence_edge_in_hse06_ev": 4.67, "below_conduction_edge_in_hse06_ev": 0.47, "above_valence_edge_in_r2scan_ev": 3.85}], "states_in_hse06": [{"charge": "+1", "unpaired_electrons": 0, "lowest_of_the_charges_tried_at_fermi_levels": "below 4.67 eV", "formation_energy_in_r2scan_ev": -3.73, "correction_included_in_hse06_ev": 0.13, "bonds_of_the_added_Li": "O at 1.92, O at 2.00, O at 2.00, O at 2.36 Å", "unpaired_electrons_tried_in_either_method": [0], "starts": {"HSE06": 2, "r²SCAN": 8}, "largest_force_ev_per_angstrom": 0.033, "relaxed_positions_of_atoms_that_moved_over_0.15_angstrom": {"O28": [7.04, 2.4, 9.92], "Zr108": [6.01, 0.99, 10.99], "Li109": [5.33, 3.03, 9.34]}}, {"charge": "0", "unpaired_electrons": 1, "carriers": "on or beside the defect", "lowest_of_the_charges_tried_at_fermi_levels": "above 4.67 eV", "formation_energy_in_r2scan_ev": 0.12, "bonds_of_the_added_Li": "O at 1.83, O at 1.83, O at 1.94 Å", "atoms_with_most_spin": [{"atom": "Zr88", "spin": 0.29, "from_the_added_atom_angstrom": 2.9, "bonds": "O at 2.04, O at 2.09, O at 2.09, O at 2.13, O at 2.20, O at 2.22 Å"}, {"atom": "Zr86", "spin": 0.21, "from_the_added_atom_angstrom": 3.0, "bonds": "O at 2.03, O at 2.03, O at 2.07, O at 2.13, O at 2.19, O at 2.28 Å"}, {"atom": "Li109", "spin": 0.19}], "other_minima": [{"uncorrected_energy_over_this_in_hse06_ev": -0.35, "unpaired_electrons": 1, "carriers": "some trapped elsewhere in the film"}], "unpaired_electrons_tried_in_either_method": [1], "starts": {"HSE06": 2, "r²SCAN": 20}, "largest_force_ev_per_angstrom": 0.013, "relaxed_positions_of_atoms_that_moved_over_0.15_angstrom": {"O2": [2.56, 5.68, 9.69], "Zr93": [4.19, 0.86, 7.27], "Li109": [3.66, 2.33, 9.7]}}]}